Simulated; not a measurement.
{"material": "amorphous Sn₅₁Ge₂₉W₂₀ oxide", "nominal_atomic_percent": {"Ge": 9.06, "O": 68.75, "Sn": 15.94, "W": 6.25}, "how_its_cells_were_made": "The learned potential PET-MAD-S 1.6 cooled 6 melts of about 100 atoms (starting temperature 3500 to 4000 K) at 77 to 88 K/ps, with its pressure corrected to DFT's, to 45% of their starting temperature, and then to 300 K in a few ps. VASP, in r²SCAN+rVV10 without spin, then relaxed each glass's atoms and volume at 0 K. Springs kept the hot anions from pairing. So fast a quench leaves more disorder than a real glass has, and the composition may really crystallise or unmix.", "cell": "Number 1 of 6. One cell's values scatter about the glass's.", "atoms_in_the_cell": {"Ge": 9, "O": 68, "Sn": 16, "W": 6}, "structure": {"method": "A learned potential's quench, last relaxed in r²SCAN+rVV10 by our DFT code.", "cubic_cell_side_angstrom": 11.173, "positions_angstrom": {"Ge": [[4.06, 0.06, 3.0], [3.77, 5.17, 10.69], [7.93, 7.02, 1.92], [5.36, 2.87, 3.39], [0.85, 0.52, 5.45], [9.52, 8.2, 7.65], [3.37, 9.97, 5.64], [6.74, 7.48, 7.55], [7.86, 9.04, 10.09]], "O": [[8.72, 5.57, 2.53], [1.58, 10.07, 5.66], [2.34, 1.43, 5.36], [6.64, 10.0, 11.09], [10.29, 9.71, 7.5], [1.82, 5.76, 8.34], [4.59, 10.58, 4.54], [9.19, 8.19, 2.31], [8.57, 10.43, 3.61], [2.71, 8.27, 8.26], [10.93, 7.2, 7.87], [8.06, 8.14, 6.61], [2.11, 4.18, 4.38], [1.16, 6.45, 2.95], [7.07, 5.72, 7.6], [8.17, 1.25, 11.01], [3.64, 2.19, 7.66], [7.42, 5.3, 4.81], [7.64, 7.3, 0.2], [4.66, 5.98, 4.38], [4.62, 11.08, 9.61], [5.13, 5.81, 0.57], [1.66, 2.64, 2.31], [1.51, 6.51, 5.81], [8.9, 2.2, 7.95], [2.16, 0.8, 0.41], [1.2, 2.91, 9.4], [8.69, 7.75, 9.12], [2.58, 6.42, 10.94], [10.79, 4.34, 3.42], [10.5, 0.72, 9.25], [0.9, 4.55, 0.95], [5.54, 1.35, 0.47], [4.6, 10.28, 1.65], [0.94, 8.89, 2.73], [10.98, 1.78, 0.77], [6.26, 7.97, 9.21], [2.36, 10.93, 3.1], [7.54, 4.49, 10.05], [11.07, 0.36, 3.97], [4.18, 1.78, 2.77], [3.21, 8.24, 5.3], [10.04, 4.44, 8.12], [3.42, 3.51, 10.94], [6.2, 1.61, 8.91], [5.76, 0.99, 6.42], [7.65, 10.48, 8.87], [0.97, 3.58, 6.72], [3.57, 7.49, 2.27], [5.27, 7.17, 6.62], [3.89, 10.51, 7.22], [11.0, 1.04, 6.75], [6.34, 7.1, 2.6], [9.0, 3.15, 4.87], [2.39, 9.05, 11.04], [8.37, 0.25, 6.0], [9.33, 9.63, 10.86], [6.79, 1.93, 3.71], [4.73, 5.55, 9.26], [5.7, 4.34, 2.58], [9.99, 5.77, 5.52], [0.25, 7.53, 11.07], [10.65, 10.6, 1.68], [3.85, 4.92, 6.73], [6.84, 3.43, 6.71], [10.54, 8.71, 4.72], [3.2, 4.99, 2.21], [4.79, 3.31, 5.04]], "Sn": [[0.26, 5.45, 7.03], [1.73, 7.69, 1.28], [3.53, 10.59, 0.03], [1.58, 2.81, 0.12], [10.99, 2.52, 8.15], [5.73, 5.05, 5.91], [1.28, 7.98, 4.48], [9.94, 0.3, 11.1], [6.43, 6.12, 10.21], [7.48, 1.87, 5.53], [3.22, 6.82, 7.03], [1.42, 7.4, 9.49], [2.87, 3.26, 5.96], [9.17, 0.12, 7.76], [0.95, 0.78, 2.23], [8.06, 4.01, 8.23]], "W": [[4.77, 0.86, 7.86], [6.56, 0.6, 10.5], [9.98, 9.59, 3.19], [1.36, 4.55, 2.75], [9.12, 4.83, 4.25], [4.7, 6.08, 2.6]]}}, "density": {"method": "The volume that VASP's r²SCAN+rVV10 gave after the learned potential's quench.", "known_error": "It was 4% from the measured density (root mean square) in 45 oxide glasses and dense films.", "g_per_cm3": 5.65}, "thermal_conductivity": {"method": "Calculated by the harmonic theory of Allen and Feldman, in r²SCAN+rVV10 without spin, by our plane-wave PAW DFT code. That relaxed the cell's atoms again at its volume, to 0.003 eV/Å, and found its force constants by perturbation theory, at 500 eV and Γ. They were interpolated to 4×4×4 wavevectors, with the long-ranged forces of the Born charges. A mode's diffusivity sums its couplings to the others by the heat flux, and we gave that sum's delta function a Gaussian's standard deviation of 1.1 meV, which is four spacings of the lower half of the modes. The modes have Bose–Einstein statistics, and the structure is frozen at every temperature. Anharmonicity, the long free paths of sound waves, any electrons' heat and a film's interfaces are left out.", "known_error": "It usually reads low, and it failed its check on films. For about 55 bulk oxide glasses at room temperature, it gave a median 0.8 of the measured value, and 0.65 to 1.1 for eight in ten. About a quarter of those were measured as diffusivities, which we multiplied by our own heat capacities. For 19 oxide and nitride films the median was 0.8 too, but that range was 0.5 to 1.6, and it predicted the changes between one laboratory's films no better than assuming none. In–Zn and In–Ga–Zn oxides read 0.45 to 0.75, and no oxide of Hf or Zr could be checked. Other temperatures are nearly unchecked, and the cold values can be much lower still, as Si₃N₄'s was at 100 K.", "cautions": ["Some of these results are doubtful; see the notes after them."], "at_300_k_w_per_m_k": 0.592, "along_x_y_and_z_at_300_k_w_per_m_k": [0.624, 0.552, 0.6], "by_temperature_w_per_m_k": {"100 K": 0.338, "150 K": 0.439, "200 K": 0.507, "250 K": 0.556, "300 K": 0.592, "400 K": 0.638, "500 K": 0.665, "600 K": 0.682}, "notes_on_the_results": {"cautions": ["In this cell, some interpolated modes away from Γ are imaginary, and are left out."]}}, "dielectric_response": {"method": "Perturbation theory in r²SCAN+rVV10 by our DFT code, on a shifted 2×2×2 mesh, with the ions' part from the harmonic modes at Γ. One soft mode can dominate that part in a cell.", "known_error": "These weren't themselves checked against measurements. In 356 oxide cells both constants were a median 2% above those of a method in VASP, whose static constant erred by about 25% against measured oxides. That one was 1.6 to 1.8 times too high for five of nine films with much La or Zr, and only 0.4 to 0.6 of the four highest measured constants, those of Nb₂O₅, SrTa₂O₆, LaLuO₃ and a bismuth borate.", "electronic_dielectric_constant": 3.7, "static_dielectric_constant": 15.3, "mean_born_charges_e": {"Ge": 3.56, "O": -1.96, "Sn": 4.1, "W": 5.97}}, "run_times": ["r²SCAN+rVV10 relaxation, perturbation theory with a field and Allen–Feldman sums in our DFT code (99 atoms): 592 s on 16 vCPUs (AMD EPYC)."]}